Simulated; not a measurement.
{"formula": "CoGa3", "space_group": "P4_2/mnm", "property": "electron–phonon coupling and superconductivity", "method": {"name": "Harmonic phonons and their coupling to the electrons by linear response in r²SCAN, without spin–orbit coupling, and then the isotropic Eliashberg equations, with an assumed μ* of 0.13, the conventional value (arXiv:cond-mat/9604124), which we take at the phonons' root mean square energy", "program": "dft", "known_error": "In our tests on 39 superconductors it gave 0.3 to 5.5 times the measured transition temperature, and typically 1.3 times, on 20 its λ was typically 1.5 times the value inferred from experiment, and a few metals that hardly superconduct, or don't, got transitions of up to 12 K."}, "notes": ["The mesh of phonons stands for a supercell 13 Å wide. The electrons' smearing of 0.4 eV, with which the phonons were calculated, can hide a weak charge-density wave. For the sums over the Fermi surface, the phonons and their coupling were interpolated onto a much denser mesh.", "Our own script gets the gap at 0 K, which is Δ and not 2Δ, from the isotropic transition by Mitrović's fit, the coherence length from that gap, and the penetration depth from λ and the plasma energy, as means over directions for a crystal without defects."], "caution": "Some of these results are doubtful; see the notes after them.", "structure": {"cell": {"a": 6.179, "c": 6.404}, "sites": [["Co", "4f", 0.1561, 0.1561, 0], ["Ga", "4c", 0, 0.5, 0], ["Ga", "8j", 0.3481, 0.3481, 0.2578]], "relaxed_in": "r²SCAN", "starting_structure": "a measured one from the Crystallography Open Database"}, "values": {"electron_phonon_coupling_lambda": 0.43, "lambda_by_the_element_that_moves": {"Co": 0.05, "Ga": 0.38}, "three_lowest_branches_share_of_lambda_percent": 22, "most_strongly_coupled_share_of_the_zone_that_gives_half_of_lambda_percent": 37, "superconducting_temperature_K": 0.31, "superconducting_temperature_at_other_mu_star_K": {"0.10": 0.65, "0.16": 0.12}, "superconducting_temperature_anisotropic_K": 0.65, "superconducting_temperature_by_mcmillans_formula_K": 0.37, "superconducting_temperature_by_allen_and_dynes_formula_K": 0.37, "superconducting_gap_meV": 0.047, "london_penetration_depth_nm": 94, "coherence_length_nm": 1400, "sommerfeld_coefficient_with_phonon_enhancement_mJ_per_K2_per_mol_of_formula_units": 2.6, "states_of_both_spins_at_fermi_level_per_eV_per_atom": 0.19, "plasma_energy_eV": 2.5, "root_mean_square_fermi_speed_1e6_m_per_s": 0.44, "coupling_weighted_logarithmic_mean_phonon_energy_meV": 11, "coupling_weighted_root_mean_square_phonon_energy_meV": 14, "lambda_times_mean_square_phonon_energy_meV2": 91, "phonon_energy_below_which_half_of_lambda_lies_meV": 10, "highest_phonon_energy_meV": 41}, "measured": ["Measured: Sommerfeld coefficient 0.625 mJ/(K²·mol of atoms) (tetragonal)."], "ground_state": {"method": "r²SCAN", "program": "dft", "energy_above_hull_meV_per_atom": 0, "magnetic_order": "none"}, "notes_on_the_results": {"notes": ["The anisotropic transition temperature is from equations that let the gap vary over the Fermi surface, and follow the density of states away from the Fermi level. At a quarter of that temperature, the middle 90% of the states at the Fermi level have gaps of 0.026 to 0.134 meV, a spread of 139% of their mean. With a transition under 1 K, that spread is unsure, and isn't among the values.", "With an eighth of the points on the mesh for the Fermi surface, λ comes out 9% lower, and the transition 0.2 K lower. That is usually mostly the coarser mesh's own error, and no error bar. The full mesh's density of states is within 3% of the converged one. The phonons' own mesh wasn't refined. At q = (0, 0, 0.5), q = (0.5, 0, 0.5) and q = (0.5, 0.5, 0.5) in the reciprocal axes of the cell that is given, where a distortion would double the primitive cell, the phonons are merely interpolated, so an instability there could be missed."]}, "run_times": {"this_property": ["r²SCAN single point, 2 runs (16 atoms): 8 s (36 k-points) and 28 s (360 k-points) on 4 vCPUs (AMD EPYC).", "r²SCAN relaxation (16 atoms, 150 k-points, 2 steps): 7 s on 16 vCPUs (AMD EPYC).", "r²SCAN DFPT electron–phonon coupling with its ground state, Boltzmann resistivity and Eliashberg equations (16 atoms, 216 k-points, 8-point q-mesh, 4,096-point fine k- and q-mesh): 3.2 h on 60 vCPUs (Intel Xeon).", "Together these used 195 vCPU-hours."]}}